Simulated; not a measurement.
{"material": "amorphous Fe₃₉Co₃₁B₃₀", "nominal_atomic_percent": {"B": 30.0, "Co": 31.0, "Fe": 39.0}, "how_its_cells_were_made": "The learned potential PET-OMat-S 1.0 cooled 4 melts of about 99 atoms (starting temperature 2400 to 2700 K) at 66 to 74 K/ps, with its pressure corrected to DFT's, to 45% of their starting temperature, and then to 300 K in a few ps. VASP, in r²SCAN at one k-point, with collinear spin from a ferromagnetic start, then relaxed each glass's atoms and volume at 0 K. So fast a quench leaves more disorder than a real glass has, and the composition may really crystallise or unmix.", "cell": "Number 3 of 4. One cell's values scatter about the glass's.", "atoms_in_the_cell": {"B": 30, "Co": 30, "Fe": 38}, "structure": {"method": "A learned potential's quench, relaxed in r²SCAN by VASP.", "cubic_cell_side_angstrom": 9.761, "positions_angstrom": {"B": [[5.25, 5.23, 2.71], [3.45, 0.05, 4.33], [5.99, 6.86, 5.39], [0.39, 1.44, 8.26], [7.69, 1.49, 5.05], [5.96, 5.43, 8.0], [1.66, 4.85, 6.95], [3.25, 4.95, 6.08], [4.07, 1.58, 8.31], [0.51, 9.51, 5.59], [1.13, 3.79, 0.95], [6.93, 8.14, 6.14], [3.1, 1.64, 1.55], [9.71, 5.55, 7.03], [2.29, 8.86, 8.15], [9.09, 7.02, 7.91], [1.84, 6.32, 3.11], [3.36, 5.48, 0.15], [0.35, 0.02, 1.87], [3.58, 8.34, 1.77], [3.85, 3.83, 9.26], [4.16, 3.49, 5.29], [3.48, 7.6, 7.58], [6.58, 8.25, 2.44], [5.34, 4.02, 4.09], [5.69, 8.65, 9.0], [0.66, 2.6, 4.15], [8.93, 6.32, 1.14], [7.56, 4.85, 0.53], [6.37, 1.64, 2.19]], "Co": [[7.15, 2.7, 0.23], [5.05, 8.88, 5.15], [7.08, 6.21, 2.02], [0.31, 3.46, 7.46], [3.09, 7.85, 3.74], [5.77, 2.04, 4.17], [2.38, 0.17, 2.58], [1.99, 3.46, 5.38], [4.25, 9.42, 7.61], [2.36, 8.7, 6.0], [1.9, 4.53, 8.97], [5.49, 3.17, 7.98], [5.31, 7.1, 3.47], [8.42, 1.53, 1.82], [5.32, 5.04, 6.07], [1.27, 4.26, 3.17], [1.27, 5.75, 1.19], [9.6, 2.73, 9.64], [5.56, 7.34, 7.43], [1.84, 1.05, 4.82], [2.44, 2.3, 9.55], [7.13, 5.26, 4.29], [2.14, 1.05, 7.41], [3.88, 5.6, 7.99], [7.14, 0.19, 3.48], [8.06, 1.74, 7.66], [6.58, 0.01, 0.98], [5.36, 7.66, 0.97], [6.07, 0.88, 8.7], [8.3, 9.53, 5.71]], "Fe": [[6.94, 3.3, 5.85], [3.89, 0.06, 0.24], [4.0, 1.41, 5.9], [0.24, 9.2, 7.58], [6.62, 3.72, 2.35], [8.59, 8.38, 1.87], [9.39, 4.48, 5.28], [1.03, 2.09, 2.1], [9.68, 1.82, 5.97], [7.63, 7.65, 4.2], [9.0, 4.18, 1.74], [4.91, 2.25, 0.7], [4.83, 0.0, 2.7], [1.56, 6.1, 5.19], [1.52, 7.95, 1.73], [1.49, 6.87, 7.68], [1.41, 0.21, 0.06], [3.52, 5.12, 3.98], [7.59, 6.06, 6.68], [3.19, 3.27, 7.34], [8.72, 0.41, 9.61], [9.43, 5.29, 9.16], [9.5, 0.66, 3.76], [0.7, 8.24, 3.93], [5.47, 4.94, 0.32], [7.67, 4.15, 8.19], [8.43, 2.92, 3.75], [9.46, 7.43, 5.89], [3.04, 7.51, 9.59], [3.86, 6.89, 5.73], [6.24, 0.71, 6.38], [7.64, 8.71, 7.98], [0.13, 7.77, 9.62], [3.61, 6.28, 1.92], [7.27, 6.7, 9.29], [3.17, 3.89, 1.53], [3.46, 2.4, 3.51], [9.41, 6.16, 3.23]]}}, "density": {"method": "The volume that VASP's r²SCAN gave after the learned potential's quench.", "known_error": "Against 31 measured amorphous metals it was 3% high on average, and its root-mean-square error in a change was 9%.", "g_per_cm3": 7.52}}